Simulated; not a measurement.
{"formula": "HoCoO3", "space_group": "Pnma", "property": "the band gap in LAK, TASK, mTASK or HLE17, semilocal stand-ins for a hybrid", "method": {"name": "a meta-GGA made for gaps, starting from the crystal as relaxed in r²SCAN+U (U = 2.3 eV on Co)", "program": "VASP 6.6.1", "settings": {"functional": "TASK"}, "run_in": "TASK", "in_general": "Each meta-GGA is self-consistent on the ground state's structure and magnetic order, without spin–orbit coupling. Against measured gaps, our mean signed errors for s–p semiconductors and for insulators over 4.5 eV were: TASK +0.1 and −0.5 eV, mTASK +0.4 and +0.5, LAK −0.2 and −2.4, HLE17 −0.3 and −1.7, and r²SCAN −0.6 and −2.5. All were low for oxides with empty d shells, and TASK averaged −0.7 in oxides and fluorides. VASP gives the levels, and our own scripts find the band edges. Any check in GPAW calls Libxc through a wrapper of our own for LAK and HLE17, and makes some of its PAW files afresh.", "caveats": ["Our PAW files hold the 4f electrons of Ho in the core, as those of a trivalent ion, so its 4f moments and levels are left out unless a method treats that shell by name."]}, "values": {"band_gap_in_TASK_in_eV": 0.88, "excess_of_the_least_direct_gap_over_the_band_gap_in_TASK_in_eV": 0}, "structure": {"cell": {"a": 5.403, "b": 7.334, "c": 5.105}, "sites": [["Ho", "4c", 0.0714, 0.25, 0.4805], ["Co", "4a", 0, 0, 0], ["O", "4c", 0.4725, 0.25, 0.6], ["O", "8d", 0.1991, 0.5503, 0.6935]], "relaxed_in": "r²SCAN+U (U = 2.3 eV on Co)", "starting_structure": "a measured one from the Crystallography Open Database"}, "notes_on_the_results": {"notes": ["Band gap in TASK, by VASP, on the structure that r²SCAN+U gave: 0.88 eV, direct, at Γ.", "Band gap in r²SCAN+U itself, by our DFT code in the ground state: 1.94 eV, indirect, from the zone-boundary point k = (0.5, 0, 0.5) to Γ. Here k is in the reciprocal axes of the conventional cell."]}, "run_times": {"this_calculation": ["VASP, TASK ground state and band-edge search (20 atoms, 54 k-points): 28 min on 16 vCPUs (AMD EPYC)."]}}